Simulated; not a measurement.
{"formula": "Y2Ru5Al9", "space_group": "I4/mmm", "property": "Mössbauer parameters", "of": {"nucleus": "99Ru"}, "method": {"name": "r²SCAN", "program": "dft", "known_error": "In our tests its isomer shifts missed 11 measured ones by 0.06 mm/s on average, of a range of 1.9."}, "notes": ["The parameters are for atoms at rest. Velocities are for the γ ray of 89.4 keV. The coupling is eQVzz, for the excited level's tabulated quadrupole moment Q of +231 mb (Stone, IAEA, INDC(NDS)-0833, 2021). A site's number counts its element's sites in the structure's order.", "The isomer shift is against Ru metal, from the density at the nucleus by a straight line that is fitted to the measured shifts of 11 sites. Four of those are complex ions, which we calculated in salts of our own choice. We haven't compared this nucleus's calculated couplings with measured ones."], "values": {"sites": {"Ru1": {"isomer_shift_mm_per_s": -0.24, "quadrupole_coupling_mm_per_s": 0.07, "Vzz_1e21_V_per_m2": 0.95, "asymmetry": 0, "Vzz_axis": "along c"}, "Ru2": {"isomer_shift_mm_per_s": -0.4, "quadrupole_coupling_mm_per_s": -0.62, "Vzz_1e21_V_per_m2": -8.03, "asymmetry": 0, "Vzz_axis": "along c"}, "Ru3": {"isomer_shift_mm_per_s": -0.5, "quadrupole_coupling_mm_per_s": -0.35, "Vzz_1e21_V_per_m2": -4.46, "asymmetry": 0, "Vzz_axis": "along c (towards a neighbouring Al)"}}, "mean_isomer_shift_mm_per_s": -0.41}, "structure": {"cell": {"a": 6.148, "c": 13.316}, "sites": [["Y", "4c", 0, 0.5, 0], ["Ru", "2a", 0, 0, 0], ["Ru", "4d", 0, 0.5, 0.25], ["Ru", "4e", 0, 0, 0.3167], ["Al", "2b", 0, 0, 0.5], ["Al", "16m", 0.2108, 0.2108, 0.1511]], "relaxed_in": "r²SCAN", "starting_structure": "a calculated one, made by putting other elements into a structure from the Materials Project or the Crystallography Open Database and relaxing it with the learned potential PET-OMat"}, "ground_state": {"method": "r²SCAN", "program": "dft", "energy_above_hull_meV_per_atom": 4, "magnetic_order": "none"}, "notes_on_the_results": {"notes": ["By Löwdin's projections, Ru1's d orbitals hold 7.48 electrons, and dxy + dx²−y² − (dxz + dyz)/2 − dz² is 0.00, with z along the axis of Vzz; Ru2's d orbitals hold 7.63 electrons, and dxy + dx²−y² − (dxz + dyz)/2 − dz² is −0.12, with z along the axis of Vzz; Ru3's d orbitals hold 7.59 electrons, and dxy + dx²−y² − (dxz + dyz)/2 − dz² is −0.20, with z along the axis of Vzz. These counts move charge from anions to cations, so they compare only between sites with like neighbours, and to about 0.03 electron. A positive imbalance makes Vzz more positive, but uneven p orbitals, which aren't counted, often outweigh it."]}, "run_times": {"this_property": ["r²SCAN single point with electric field gradients (16 atoms, 864 k-points): 12 s on 16 vCPUs (AMD EPYC).", "r²SCAN single point with electric field gradients (16 atoms, 392 k-points): 22 s on 4 vCPUs (AMD EPYC).", "r²SCAN single point (16 atoms, 392 k-points): 32 s on 4 vCPUs (AMD EPYC).", "Together these used 6.8 vCPU-minutes."]}}